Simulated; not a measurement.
{"material": "amorphous Al₅₅Si₄₅ oxynitride with 6% N", "family": "silicate glasses and oxynitrides", "design": {"base": "Al", "second": "Si", "second_percent": 45, "third": null, "third_percent": 0, "fourth": null, "fourth_percent": 0, "nitrogen": 6}, "nominal_atomic_percent": {"Al": 20.56, "N": 3.76, "O": 58.86, "Si": 16.82}, "method": "The learned potential PET-MAD-S 1.6 cooled 6 melts of about 101 atoms (starting temperature 3600 to 4200 K) at 80 to 92 K/ps, with its pressure corrected to DFT's, to 45% of their starting temperature, and then to 300 K in a few ps. r²SCAN+rVV10 then relaxed each glass's atoms and volume at 0 K. Springs kept the hot anions from pairing. So fast a quench leaves more disorder than a real glass has, and the composition may really crystallise or unmix. VASP then calculated the cells in r²SCAN+rVV10 at one k-point, without spin. A learned potential proposes how the ions follow a strain or a field, and directions in which it slides are pinned. That can leave one cell's modulus a fifth too high. The moduli are Voigt's averages, an upper bound. Neighbours are counted within 1.32 times the cation's usual distance to its three nearest anions, and their means are over the cations. The mean bond length averages each kind of bond's median. The formation energy is from the elements' crystals and molecules, with no correction. The electrons' responses are plain r²SCAN's. The spectrum is of independent electrons on a finer mesh, with the empty bands raised by HSE06's shift. Tauc's line is fitted where α is 30,000 to 200,000 per cm, and no gap is given where it ends well below the cells' lowest transitions. The index is at 633 nm, from ε∞ in a finite field, with that spectrum's dispersion.", "check_against_measurements": {"summary": "Against measurements on dense films and bulk glasses of oxides and oxynitrides, this method's mean error, and its root-mean-square error in a change, were: density 1% low and 5% (45 cases); Young's modulus 18% low and 21% (29 cases); index 1% high and 3% (34 cases); dielectric constant κ 3% low and 37% (76 cases); Tauc gap 13% low and 23% (31 cases, and 1 with no value). Over amorphous materials of all sorts, they were 1% high and 2% for 50 bond lengths, and 1% high and 13% for 53 coordination numbers. No formation energy or thermal conductivity was compared.", "properties": {"density": {"bar": "met", "least_change_taken_as_resolved": "12%"}, "Young's modulus": {"bar": "missed, with an error in a change of 21% (23% among films), against a bar of 11% and 64% for predicting no change", "least_change_taken_as_resolved": "26%"}, "refractive index": {"bar": "missed, with an error in a change of 4.1% among films, against a bar of 3.5% and 19% for predicting no change", "least_change_taken_as_resolved": "7%"}, "dielectric constant κ": {"bar": "missed, with an error in a change of 37% (45% among films), against a bar of 15% and 90% for predicting no change", "least_change_taken_as_resolved": "45%"}, "Tauc gap": {"bar": "missed, with an error in a change of 23%, against a bar of 9% and 39% for predicting no change", "least_change_taken_as_resolved": "26%"}, "mean bond length": {"bar": "missed, with an error in a change of 2.7% among films, against a bar of 2% and 22% for predicting no change", "least_change_taken_as_resolved": "4%"}, "mean coordination number": {"bar": "missed, with an error in a change of 13% (15% among films), against a bar of 10% and 69% for predicting no change", "least_change_taken_as_resolved": "17%"}}}, "density_g_per_cm3": {"mean": 2.696, "standard_error": 0.057, "cells": 6}, "youngs_modulus_gpa": {"mean": 103.689, "standard_error": 5.598, "cells": 6}, "refractive_index": {"mean": 1.586, "standard_error": 0.012, "cells": 4}, "static_dielectric_constant": {"mean": 6.072, "standard_error": 0.28, "cells": 4}, "tauc_gap_ev": {"mean": 5.843, "standard_error": 0.111, "cells": 4}, "mean_coordination": {"mean": 4.185, "standard_error": 0.027, "cells": 6}, "mean_bond_length_angstrom": {"mean": 1.73, "standard_error": 0.003, "cells": 6}, "formation_energy_ev_per_atom": {"mean": -2.927, "standard_error": 0.005, "cells": 6}, "neighbours": {"Al": {"N": {"number": 0.288, "median_distance_angstrom": 1.85}, "O": {"number": 4.04, "median_distance_angstrom": 1.8}}, "N": {"Al": {"number": 1.565, "median_distance_angstrom": 1.85}, "Si": {"number": 1.565, "median_distance_angstrom": 1.693}}, "O": {"Al": {"number": 1.415, "median_distance_angstrom": 1.8}, "Si": {"number": 1.045, "median_distance_angstrom": 1.626}}, "Si": {"N": {"number": 0.353, "median_distance_angstrom": 1.693}, "O": {"number": 3.657, "median_distance_angstrom": 1.626}}}, "spectrum": {"note": "Near and below the gap it includes the defect states that so fast a quench leaves.", "photon_energy_ev": [4.8, 5.3, 5.8, 6.3, 6.8, 7.3, 7.8, 8.3, 8.8], "epsilon_2": [0.001, 0.012, 0.032, 0.075, 0.16, 0.275, 0.441, 0.64, 0.908]}, "notes_on_the_results": {"remarks": ["HSE06's highest filled and lowest empty levels at Γ, which may be a defect's, lie 5.32, 5.23, 4.80, 5.52 eV apart in the cells. It puts the six levels on each side of the gap 1.08 eV further apart, on average, than r²SCAN does.", "Tauc's line is fitted to the cells' mean r²SCAN spectrum of independent electrons, raised by that much, where α is 30,000 to 200,000 cm⁻¹. α first reaches 10,000 cm⁻¹ at 6.15 eV and 100,000 cm⁻¹ at 7.90 eV.", "The cells' own indices are 1.601, 1.594, 1.600, 1.551, and those cells' mean density is 2.625 g/cm³."]}, "run_times": ["melt and quench on the learned potential PET-MAD-S 1.6, 6 runs (99 to 104 atoms): 7,031 to 8,059 s each on 4 vCPUs (AMD EPYC).", "r²SCAN+rVV10 relaxation in VASP, 6 runs (99 to 104 atoms): 172 to 389 s each on 16 vCPUs (AMD EPYC, Intel Xeon).", "r²SCAN response to a field in VASP, 4 runs (99 to 104 atoms): 761 to 1,261 s each on 16 vCPUs (AMD EPYC, Intel Xeon).", "r²SCAN+rVV10 force constants in VASP, 4 runs (99 to 104 atoms): 368 to 844 s each on 16 vCPUs (AMD EPYC, Intel Xeon).", "r²SCAN+rVV10 elastic constants in VASP, 6 runs (99 to 104 atoms): 587 to 1,100 s each on 16 vCPUs (AMD EPYC, Intel Xeon).", "HSE06 levels in VASP, 4 runs (99 to 104 atoms): 102 to 141 s each on 16 vCPUs (AMD EPYC, Intel Xeon).", "r²SCAN optical spectrum in VASP, 4 runs (99 to 104 atoms): 335 to 891 s each on 16 vCPUs (AMD EPYC, Intel Xeon).", "r²SCAN response to a field in VASP (again, by damped steps, as the Born charges had missed their sum rule) (102 atoms): 1,218 s on 16 vCPUs (AMD EPYC)."]}